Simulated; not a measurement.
{"formula": "Ba2CePuO6", "space_group": "P2_1/c", "property": "magnetic ground state among collinear orders", "method": {"name": "r²SCAN+U (U = 1 eV on Ce and 1 eV on Pu)", "program": "dft", "known_error": "Our tests don't give its error for the magnetic order of a compound of Np or Pu, and it can choose the wrong order, or give one to a crystal that really has none."}, "notes": ["The moments are spins alone, and a site's is that within a sphere whose radius is about 0.4 of its atom's shortest bond.", "The values with spin–orbit coupling rest on a further run, with no atom moved and the spins started along c. All the others leave it out. A small change in an actinide's spin doesn't show that the coupling matters little.", "The moments on plutonium are the spins alone, without the orbital moment, which opposes the spin and is usually as large or larger. The real moments on plutonium, and their order, may be quite different, or they may vanish.", "In our tests on UO₂, CeO₂ and CeF₃, the gap in r²SCAN+U was about 1 to 3 eV too narrow (against the measured gaps in Chen and Kaltsoyannis, J. Phys. Chem. C 126, 11426, 2022; Lukens et al., Chemical Science, 2023; and Itoh et al., Journal of Luminescence, 2009).", "With spin–orbit coupling a gap in r²SCAN+U is usually too narrow, so it needn't be nearer the real one than the gap without."], "caution": "Some of these results are doubtful; see the notes after them.", "structure": {"cell": {"a": 6.25, "b": 6.205, "c": 10.804, "beta": 125.62}, "sites": [["Ba", "4e", 0.2583, 0.0157, 0.7486], ["Ce", "2a", 0, 0, 0], ["Pu", "2d", 0.5, 0, 0.5], ["O", "4e", 0.1731, 0.0118, 0.2509], ["O", "4e", 0.2767, 0.7288, 0.0446], ["O", "4e", 0.3138, 0.2336, 0.0455]], "relaxed_in": "r²SCAN+U (U = 1 eV on Ce and 1 eV on Pu)", "starting_structure": "a calculated one from the Alexandria database"}, "values": {"magnetic_order": "ferromagnetic", "kind_of_order_is_decided_in_this_method": false, "net_moment_μB_per_formula_unit": 4.0, "magnetisation_T": 0.27, "site_moments_μB": {"Ce": 0.03, "Pu": 3.55}, "with_spin_orbit": {"sizes_of_spin_moments_μB": {"Pu": 3.37}, "net_spin_moment_μB_per_formula_unit": 3.83}, "without_it_on_the_same_k_points": {"sizes_of_spin_moments_μB": {"Pu": 3.55}, "net_spin_moment_μB_per_formula_unit": 4.0}, "list_of_orders": [{"order": "spins opposed in 2/3 of the Pu–Pu pairs at 6.21 Å, half at 6.23 Å and none at 6.25 Å", "energy_meV_per_magnetic_atom": 0.0}, {"order": "parallel spins", "energy_meV_per_magnetic_atom": 0}, {"order": "spins opposed in 2/3 of the Pu–Pu pairs at 6.21 Å, half at 6.23 Å and all at 6.25 Å", "energy_meV_per_magnetic_atom": 0.2}, {"order": "spins opposed in 1/3 of the Pu–Pu pairs at 6.21 Å, half at 6.23 Å and all at 6.25 Å", "energy_meV_per_magnetic_atom": 0.4}]}, "ground_state": {"method": "r²SCAN+U", "program": "dft", "energy_above_hull_meV_per_atom": 0}, "notes_on_the_results": {"notes": ["By their coarse meshes of k-points, the list's energies can be several meV off.", "The lowest orders that were compared lie within 1 meV per magnetic atom of each other, so in this method the crystal would order only below about 10 K, if at all, unless other pairs of spins couple more strongly.", "Learned potentials relaxed some other structures of this formula and put them higher, and DFT didn't calculate them, so one may still be lower.", "The magnetic order is undecided, since the lowest states are too close to rank with confidence. One of them has opposed spins and no net moment, and the values are for another.", "This is the lowest state found from eight collinear starts. The list's distances and energies, per Pu, are from rougher runs with fewer k-points, on the structure relaxed from parallel spins. With the full k-points, and relaxed only where that promised a gain, the best other state lies within 0.1 meV per Pu of it. The gap depends on the order: in r²SCAN+U and on the same k-points, another state, with opposed spins and no net moment, has a gap that is 0.06 eV wider. In the rougher runs, an opposed order at +0.8 meV per Pu has a gap in r²SCAN+U that is 0.12 eV wider than parallel spins'. The list leaves out further states, from +0.4 up.", "The electrons with a U may settle in several states, and this is the lowest that a search found in this cell."]}}